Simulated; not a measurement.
{"film": "amorphous In–Zn oxide (In:Zn = 1:1)", "defect": "one added F", "series": "Added F atoms in amorphous In–Zn oxide (In:Zn = 1:1), from site to site", "method": "Plane-wave PAW DFT in our DFT code, at the one k-point (¼, ¼, ¼) and at the film's own fixed lattice. r²SCAN found the structures, with the middle of a smooth cutoff at 330 eV in the searches and then at 540 eV. HSE06, DD-PBE0 and HISS are single points at those structures, at 510 eV. DD-PBE0 has 1/ε∞ = 0.248 of exact exchange, by the film's calculated ε∞, and HISS is a double range-separated hybrid. An even number of electrons was relaxed without spin, and then tested for a lower magnetic state in r²SCAN, but not in the hybrids. \"HSE06, relaxed\" is no single point, but has each structure converged again in HSE06. At each charge DFT relaxed starting structures about the site. Where a first round of those gave a form of the wanted sort, with an even number of electrons, a learned potential proposed more. The lowest form of that sort was taken, which needn't be the lowest in the cell. Where hops were searched, it then settled, step by step, into any lower minimum that it reaches with its charge kept, either over less than 0.2 eV or, if that minimum is no hop away, by a way no higher than its lowest hop. The film wasn't annealed about it. Only the ion F⁻ was searched, between the film's atoms or in the place of an O that it pushes out. The first starts lay within about 3.5 Å of the chosen O, and were followed wherever they relaxed to. A formation energy has the Fermi level at the same method's conduction edge, counts F from ½F₂ at rest, and has Kumagai and Oba's correction for a charge's images. The edges are from a 2×2×2 mesh through Γ. Electrons that spread over more than a quarter of the atoms are the band's, and give no value. Atoms' charges and spins, lengths and harmonic wavenumbers are r²SCAN's, the last with all but the defect's own atoms held. A free energy adds the ideal gases, those atoms' modes and an O₂'s spin states, less the chosen O's three modes for each O of the film that those atoms include or replace, and no other change in the film's vibrations or edges. To see whether the glass itself had relaxed, each of r²SCAN's forms was undone and relaxed, which can miss a gain. A form one hop away wasn't, and may include one. It's the end of a hop that was recorded, and others may end lower. In, Ga and Zn count as bonded to O, F or N within 2.65, 2.35 and 2.5 Å, and to Cl within 0.35 more. Two anions are bonded within 2.1 Å, or 2.3 with Cl. A metal's count of O leaves out an added O₂. Its bond to O is broken or made if it passes that length by 0.15 Å on both sides. Coordinates are in Å from the middle of the defect's anions, or from the O that has most of a lone hole, as are a form's distances to the chosen site and to other forms. The film's change leaves out any atom that is added or taken out, with its bonds.", "film's_making": "The film is modelled by 7 cubic, periodic and stoichiometric cells of 162 atoms, with no surface and no hydrogen of their own. A learned potential cooled each from a melt, at 10 K/ps from 1,900 to 700 K, at no pressure. 5 more of this film's cells were dropped for beginning to crystallise. r²SCAN relaxed the cells to zero pressure, though a cube keeps a shear stress of about 1 GPa, and aged them: it put a vacancy (neutral, and +2) or a proton at each O, or a hydride beside each metal atom, relaxed, undid that and relaxed again, and kept any form that was over 0.04 eV lower with no O–O or metal–metal bond. A wider search can still find lower ones. A sputtered or ALD film isn't made so, and its structure may differ.", "known_errors": "At 30 sites of ten such defects in three compositions, r²SCAN's search was repeated with up to twice the starts and other random shakes. Of their 55 forms, 51 kept their energy within 0.05 eV. The other four differed by 0.3 to 0.5 eV (20 to 35% of r²SCAN's mean gap), two each way, so a search can miss a lower form. In cells four times as large, relaxed again in r²SCAN at the lower cutoff and with no new search, 55 formation energies moved by 0.13 eV, and 39 levels by 0.12 (root mean squares; both about 9% of that gap). Those of charged added O, of two holes and of two trapped electrons moved by up to 0.5. At the same structures, 16 r²SCAN levels differed in VASP by 0.04 eV, and 47 formation energies by 0.08 (root mean squares; 3 and 6% of that gap).", "lab_check": "No energy or level of this defect in an amorphous film was compared with a measurement, so those and their trends with composition are unchecked. In crystals, the enthalpies of making ZnF₂ and GaF₃ from their metals' oxides and F₂, with O₂ given off, were compared with measured ones, at 298 K and with r²SCAN's harmonic modes. HSE06's were 2.5% off (0.05 eV for each F; a root mean square), within our bar of 0.2 eV, r²SCAN's and DD-PBE0's 3%, and HISS's 6%. HSE06's gap of amorphous InGaZnO₄ is 21% under measured ones, and DD-PBE0's and HISS's are 8 to 9% over.", "cell": {"atoms": "In36 Zn36 O90", "side_Å": 12.77, "film's_density_g/cm³": 6.32}, "site": "cell 2, site 93, an O that was chosen at random, apart from its cell's others", "cell's_gap_eV": {"r²SCAN": 0.89, "HSE06": 2.0, "DD-PBE0": 2.66, "HISS": 2.88, "HSE06, relaxed": 2.04}, "calculated_static_permittivity_in_the_correction": 14.6, "charges": [{"charge": "−1", "starting_structures": "45", "it_is": "a fluoride ion", "its_anions": [{"atom": "F", "its_metals_(and_how_many_O_each_has)": "Zn at 2.18 Å (4 O), In at 2.22 Å (5 O), In at 2.36 Å (4 O), In at 2.46 Å (4 O)", "Bader_charge_e": -0.82}], "from_the_chosen_site_Å": 4.94, "film's_change": {"furthest_move": "O by 0.29 Å", "bonds_broken": "1 In–O"}, "atoms_within_3.5_Å_xyz": "F 0.00 0.00 0.00; Zn -2.10 0.14 0.60; In 0.22 1.83 -1.24; In 0.49 -2.11 0.93; In 0.87 1.19 1.98; O 1.76 -0.63 1.82; O -1.56 -1.77 1.18; O -1.77 1.86 -0.63; O 2.29 1.07 -0.86; O -1.30 1.10 2.17; O 0.19 0.38 -2.82; O 1.25 -2.44 -0.98; O 0.50 2.89 0.74; In 1.99 -0.71 -2.23", "its_own_atoms'_wavenumbers_cm⁻¹": [366, 290, 206], "formation_energy_eV": {"r²SCAN": -3.16, "HSE06": -3.16, "DD-PBE0": -3.47, "HISS": -3.95, "HSE06, relaxed": -3.19}, "of_which_the_images'_correction_in_r²SCAN_eV": 0.09, "to_add_for_a_free_energy_eV": {"against": "1 bar of F₂", "100 °C": 0.33, "250 °C": 0.45}}], "note_on_the_runs": "A run of rough relaxations has up to four, with the time of all and the steps of the longest.", "run_times": ["rough r²SCAN relaxations of a search, in our DFT code, 13 runs (162 to 163 atoms): 73 to 704 s each on 4 vCPUs (AMD EPYC).", "relaxations with a learned potential, and not DFT (163 atoms): 8 s on one shared H100.", "r²SCAN relaxation and single point, in our DFT code, 2 runs (162 to 163 atoms): 249 to 379 s each on 8 vCPUs (AMD EPYC, AMD EPYC 9755).", "single points in HSE06, DD-PBE0, HISS, with the search for lower states, in our DFT code (163 atoms): 37 s on one H100.", "HSE06 relaxation and single point, in our DFT code (163 atoms): 20 s on one H100.", "r²SCAN force constants by finite differences, in our DFT code, 2 runs (162 to 163 atoms): 233 to 335 s each on 8 vCPUs (AMD EPYC, AMD EPYC 9755).", "the molecule F₂ in each method, with its modes, in our DFT code (2 atoms): 193 s on 8 vCPUs (Intel Xeon).", "rough r²SCAN relaxations of a search, in our DFT code (162 atoms): 50 s on 8 vCPUs (AMD EPYC).", "single points in HSE06, DD-PBE0, HISS, with the search for lower states, in our DFT code (162 atoms): 70 s on one H200.", "HSE06 relaxation and single point, in our DFT code (162 atoms): 29 s on one H200.", "single points in r²SCAN, HSE06, DD-PBE0, HISS, with the search for lower states, in our DFT code (162 atoms): 122 s on one H200.", "single points in HSE06, with the search for lower states, in our DFT code (162 atoms): 38 s on one H200."]}